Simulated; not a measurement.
{"formula": "RbTlI2", "space_group": "P4/mmm", "property": "effective masses", "method": {"name": "r²SCAN+rVV10 without spin–orbit coupling or phonons, as the bare bands' conductivity masses, averaged over each edge's carriers at 300 K", "program": "The DFT code and BoltzTraP2 26.3.1", "known_error": "Without spin–orbit coupling, masses in compounds of Tl, Pb, Bi, Po or At can be far off, and in our tests on two lead chalcogenides were about four times the measured ones or more."}, "notes": ["A carrier's mass is the harmonic mean over directions.", "The distance to the next band is the least at one k-point, among the states within 0.1 eV of the edge.", "Spin–orbit coupling on its heavy atoms can change the masses markedly.", "The remaining notes are on the crystal's structure and ground state.", "Without spin–orbit coupling, the gap in r²SCAN+rVV10 of a halide of Tl or Pb is typically about 10% too narrow.", "With spin–orbit coupling a gap in r²SCAN+rVV10 is usually too narrow, so it needn't be nearer the real one than the gap without."], "values": {"electron_mass_mₑ": 0.26, "electron_masses_by_direction_mₑ": {"in the ab plane": 0.26, "along c": 0.27}, "electron_density_of_states_mass_mₑ": 0.25, "effective_density_of_conduction_states_at_300_K_per_cm3": 3.2e+18, "conduction_bottom_at": "Z", "distance_to_the_next_conduction_band_eV": 0.75, "hole_mass_mₑ": 0.96, "hole_masses_by_direction_mₑ": {"in the ab plane": 0.99, "along c": 0.91}, "hole_density_of_states_mass_mₑ": 2.6, "effective_density_of_valence_states_at_300_K_per_cm3": 1.1e+20, "valence_top_at": "M", "distance_to_the_next_valence_band_eV": 0.01}, "structure": {"cell": {"a": 6.024, "c": 4.278}, "sites": [["Rb", "1a", 0, 0, 0], ["Tl", "1c", 0.5, 0.5, 0], ["I", "2e", 0, 0.5, 0.5]], "relaxed_in": "r²SCAN+rVV10", "starting_structure": "a calculated one from the Alexandria database"}, "ground_state": {"method": "r²SCAN+rVV10", "program": "dft", "energy_above_hull_meV_per_atom": 9, "magnetic_order": "none"}, "run_times": {"this_property": ["r²SCAN+rVV10 single point with band energies, 4 runs (4 atoms, 54 k-points): from 9 s (bands at 45 k-points) to 16 s (bands at 253 k-points) on 4 vCPUs (Intel Xeon), summing to 45 s.", "r²SCAN+rVV10 single point with band energies, 2 runs (4 atoms, 54 k-points, bands at 320 k-points): 5 to 8 s each on 16 vCPUs (Intel Xeon).", "BoltzTraP2, band interpolation and Boltzmann transport (4 atoms, 6 bands, 703 irreducible k-points): 19 s on 4 vCPUs (AMD EPYC).", "Together these used 7.7 vCPU-minutes."]}}